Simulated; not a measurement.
{"formula": "Sc2MgGaC", "space_group": "P4/mmm", "property": "Bader charges", "method": {"name": "r²SCAN, with Bader's analysis of the density", "program": "our DFT code", "known_error": "In our tests on over 100 crystals, our DFT code's and VASP's mean charges of an element differed by 0.01 e in the median, and by about 0.3 e at most, in perchlorates, where our DFT code's match a calculation with all the electrons."}, "notes": ["A Bader charge is not an oxidation state: in a salt it's usually smaller, and in an alloy it also counts how the atoms share the space.", "Our own script averages the atoms' charges, and gives any maximum of the density on a bond between two like atoms of a non-metal or metalloid to those atoms.", "Electrons between the atoms, as in an electride, count as an atom's unless the density has a maximum there."], "values": {"mean_charges_e": {"Sc": 1.57, "Mg": 1.58, "Ga": -2.14, "C": -2.57}, "mean_basin_volumes_Å3": {"Sc": 11.8, "Mg": 6.1, "Ga": 36.9, "C": 20.1}}, "structure": {"cell": {"a": 4.48, "c": 4.319}, "sites": [["Sc", "2e", 0, 0.5, 0.5], ["Mg", "1a", 0, 0, 0], ["Ga", "1c", 0.5, 0.5, 0], ["C", "1b", 0, 0, 0.5]], "relaxed_in": "r²SCAN", "starting_structure": "a calculated one from the Alexandria database"}, "ground_state": {"method": "r²SCAN", "program": "our DFT code", "energy_above_hull_meV_per_atom": 68, "magnetic_order": "none"}, "run_times": {"this_property": ["Our DFT code, r²SCAN single point with Bader charges (5 atoms, 1,008 k-points): 8 s on 4 vCPUs (AMD EPYC)."]}}